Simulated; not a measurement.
{"formula": "Te2O5", "space_group": "P2_1", "property": "electronic permittivity and Born charges", "method": {"name": "HSE06 perturbation theory, with the ions held, on the structure from r²SCAN", "program": "dft", "known_error": "In our tests of HSE06 on 19 crystals without moments, the electronic permittivity was typically 2% from the measured one, and at worst 35% too low."}, "notes": ["The indices and the reflectance, at normal incidence, hold well below the gap and above the vibrations, and the polarisability is by Clausius and Mossotti's relation. A single permittivity is a mean over directions, and the single index and the reflectance follow from the mean electronic permittivity. The principal indices are listed lowest first, and the birefringence is their spread.", "Tensors have x along a and y in the plane of a and b, and a Born tensor is that of the atom at its site's listed position, with a row for each direction of the field. An element's sites are numbered in the structure's order.", "The structure's stability wasn't tested in HSE06.", "The values leave out spin–orbit coupling.", "The remaining notes are on the crystal's structure and ground state.", "The gap in r²SCAN is typically 20 to 30% too narrow, by our tests."], "values": {"electronic_permittivity": 4.04, "refractive_index": 2.01, "principal_refractive_indices": [1.877, 2.016, 2.128], "birefringence": 0.251, "reflectance_below_the_gap": 0.113, "electronic_polarisability_Å3_per_formula_unit": 12.0, "electronic_permittivity_tensor": [[3.84, 0, -0.47], [0, 4.06, 0], [-0.47, 0, 4.21]], "born_charges_e": [{"site": "Te1", "mean": 4.66, "tensor": [[3.83, 0.38, -1.28], [1.99, 4.41, -0.17], [-1.8, -0.16, 5.76]]}, {"site": "Te2", "mean": 5.74, "tensor": [[6.37, 0.01, -0.41], [-0.48, 5.95, 0.82], [0.05, -1.02, 4.9]]}, {"site": "O1", "mean": -2.08, "tensor": [[-2.11, 0.83, 0.1], [1.06, -2.4, -0.37], [-0.12, -0.17, -1.72]]}, {"site": "O2", "mean": -2.21, "tensor": [[-1.76, 0.6, 0.65], [1.33, -2.73, -1.15], [1.69, -1.55, -2.13]]}, {"site": "O3", "mean": -1.84, "tensor": [[-1.56, 0.01, -0.63], [0.39, -1.2, 0.46], [-0.72, 0.19, -2.76]]}, {"site": "O4", "mean": -2.14, "tensor": [[-1.87, -0.78, 1.28], [-0.41, -1.77, 0.83], [0.72, 1.08, -2.78]]}, {"site": "O5", "mean": -2.14, "tensor": [[-2.91, 1.33, 0.27], [1.15, -2.25, -0.05], [0.19, -0.17, -1.26]]}]}, "structure": {"cell": {"a": 5.411, "b": 4.73, "c": 8.028, "beta": 103.82}, "sites": [["Te", "2a", 0.1379, 0, 0.3785], ["Te", "2a", 0.2562, 0.3864, 0.0106], ["O", "2a", 0.0335, 0.6474, 0.0966], ["O", "2a", 0.1222, 0.347, 0.4884], ["O", "2a", 0.1676, 0.5795, 0.7931], ["O", "2a", 0.333, 0.2075, 0.2237], ["O", "2a", 0.4694, 0.1466, 0.9084]], "relaxed_in": "r²SCAN", "starting_structure": "a measured one from the Crystallography Open Database"}, "ground_state": {"method": "r²SCAN", "program": "dft", "energy_above_hull_meV_per_atom": 0, "magnetic_order": "none"}, "notes_on_the_results": {"notes": ["The field's k-mesh was a little too coarse. So the response is corrected by two thirds of the change that r²SCAN shows from that mesh to a converged one, since HSE06's electronic permittivity changed by about that share in our tests. Uncorrected, its mean is 4.00."]}, "run_times": {"this_property": ["HSE06 single point (14 atoms, 24 k-points): 63 s on 16 vCPUs (AMD EPYC).", "HSE06 DFPT permittivity and Born charges with their ground state (14 atoms, 24 k-points): 4.3 min on 16 vCPUs (AMD EPYC).", "r²SCAN DFPT permittivity and Born charges with their ground state, 2 runs (14 atoms): 23 s (24 k-points) and 60 s (80 k-points, 96-point k-mesh for the field's response in a reduced basis) on 16 vCPUs (AMD EPYC).", "Together these used 1.8 vCPU-hours."]}}